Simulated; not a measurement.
{"formula": "Ca3CoRhO6", "space_group": "R-3c", "property": "surface energy and work function", "of": {"face": "(1 1 -2 0)", "termination": "2 Ca, with 2 O at 0.13 Å beneath it as cut"}, "method": {"name": "r²SCAN on a slab", "program": "dft", "known_error": "In our r²SCAN tests on four faces of Fe and Ni, work functions were 0.25 to 1.0 eV too low, and Fe's mean surface energy matched measurement; other magnets' are untested."}, "notes": ["The slab was started in the crystal's magnetic order, and no other was tried at the face.", "The surface stress is rough: in our test on one face of a metal, it went from 0.8 to 1.9 N/m with the mesh and the thickness.", "The moments are sizes, for each element's outermost atoms, however deep those lie. Each is within a sphere whose radius is about 0.4 of its atom's shortest bond, so a change in that bond at the face changes the value by that alone.", "The cut breaks 28.3 Ca–O (2.30 to 2.63 Å) bonds per nm², for the two new faces together.", "The slab's atoms weren't shaken in DFT, so any distortion that orders the orbitals at the face may have been missed. In our tests with a U on six faces whose ions have a choice of orbitals, shaking lowered two surface energies, by 12 and 23%.", "The slab is bare and stoichiometric. A learned potential (PET-OMat) chose its cut and starting positions, from which r²SCAN relaxed it. A reconstruction may have been missed, and no other thickness was tried.", "The remaining notes are on the crystal's structure and ground state.", "r²SCAN can choose the wrong magnetic order, or give one to a crystal that really has none."], "caution": "Some of these results are doubtful; see the notes after them.", "values": {"surface_energy_J_per_m2": 1.04, "work_function_eV": 3.17, "tensile_surface_stress_averaged_over_directions_N_per_m": 0.9, "outer_atoms_move_out_from_slab_middle_A": {"Ca": -0.28}, "moment_within_spheres_of_topmost_atoms_μB": {"Co": 2.71, "Rh": 0.29}, "their_moment_within_spheres_in_the_crystal_μB": {"Co": 2.72, "Rh": 0.36}}, "structure": {"cell": {"a": 9.174, "c": 10.652}, "sites": [["Ca", "18e", 0.367, 0, 0.25], ["Co", "6a", 0, 0, 0.25], ["Rh", "6b", 0, 0, 0], ["O", "36f", 0.0244, 0.1815, 0.3837]], "relaxed_in": "r²SCAN", "starting_structure": "a calculated one from the Materials Project", "slab": {"atoms": 66, "thickness_A": 13.7, "surface_cell": {"a": 6.39, "b": 8.85, "gamma": 92.9}}}, "ground_state": {"method": "r²SCAN", "program": "dft", "energy_above_hull_meV_per_atom": 53, "magnetic_order": "ferromagnetic", "kind_of_order_is_decided_in_this_method": false}, "notes_on_the_results": {"notes": ["In r²SCAN+U (U = 2.3 eV on Co) the crystal has a gap of 0.34 eV. Here it's relaxed and cut without the U, which our slabs keep only for closed shells, or for magnets with a clear gap. The slab's d or f electrons may still have settled in other orbitals than the crystal's, which isn't checked directly.", "The remaining notes are on the crystal's structure and ground state.", "The magnetic order is undecided, since the lowest states are too close to rank with confidence.", "A distortion to a lower symmetry strains the crystal by up to 0.5% and shifts atoms by up to 0.06 Å, which is averaged out in the structure that is given.", "Without a U, the gap in r²SCAN of a compound with moments on an open d shell can be several times too narrow.", "The ground state leaves out spin–orbit coupling, which is strong on Rh, and can change or remove the moments, and with them the order and any gap."]}, "run_times": {"this_property": ["The learned potential PET-OMat, first guess at the structure, which DFT may not use (22 atoms): 10 s on 4 vCPUs (AMD EPYC).", "The learned potential PET-OMat, screening and relaxations of candidate slabs, 4 runs: from 94 s (at most 96 atoms, 1 face) to 5.9 min (at most 96 atoms, 9 faces) on 16 vCPUs (AMD EPYC), summing to 15 min.", "r²SCAN relaxation in a fixed cell, 3 runs (spin-polarised, cell with vacuum): from 5.2 min (66 atoms, 30 k-points, 8 steps) to 8.3 min (44 atoms, 36 k-points, 10 steps) on 16 vCPUs (AMD EPYC), summing to 22 min.", "r²SCAN single point, 6 runs (spin-polarised): from 87 s (22 atoms, 891 k-points) to 8.2 min (44 atoms, 81 k-points, cell with vacuum) on 16 vCPUs (AMD EPYC), summing to 29 min.", "r²SCAN single point with band energies, 2 runs (spin-polarised, cell with vacuum): 9.0 min (44 atoms, 81 k-points, bands at 20 k-points) and 12 min (66 atoms, 54 k-points, bands at 17 k-points) on 16 vCPUs (AMD EPYC).", "Together these used 23 vCPU-hours.", "These runs were for 3 cuts of its faces together."]}}